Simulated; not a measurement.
{"formula": "RhPdZnAl", "space_group": "P4mm", "property": "relaxed structure and formation energy", "method": {"name": "r²SCAN", "program": "dft", "known_error": "On alloys and other crystals with few anions or none in our tests, it missed measured formation enthalpies by 0.05 eV per atom and volumes by 1.5% on average. Its competing phases and elements may have used any of our builds. Put on one zero, their energies agreed within 0.13 meV per atom in nine of ten, but about one magnetic run in fifty ended in another state."}, "notes": ["A learned potential took the relaxation's first steps, and DFT finished it. No distortion of lower symmetry was looked for, except any that an order of spins or orbitals brings, so the crystal may be unstable against one.", "The hull is built from a list of measured and predicted phases of these elements, in the same method. Most of those were relaxed by a learned potential and then loosely by DFT, which in a few left the potential's cell as it was.", "In our tests the cohesive energies of 22 transition metals missed by 0.4 eV per atom on average, and a compound carries its elements' errors in proportion.", "The states at the Fermi level are averaged over about 0.1 eV.", "Our list of phases has no other structure of this formula, so none was compared."], "values": {"formation_energy_eV_per_atom": -0.827, "energy_above_hull_meV_per_atom": 54, "cohesive_energy_eV_per_atom": 4.48, "band_gap_eV": 0.0, "states_at_fermi_level_per_eV_per_atom": 0.28, "unenhanced_sommerfeld_coefficient_mJ_per_K2_per_mol_of_atoms": 0.65, "density_g_per_cm3": 9.21, "volume_Å3_per_atom": 13.59, "magnetic_order": "none", "dimensions_of_bonding": 3, "is_polar": true, "nearest_neighbours_Å": {"Rh–Al": 2.54, "Rh–Zn": 2.61, "Pd–Al": 2.63}, "neighbours": {"Rh": "4 Al at 2.54 Å, 4 Zn at 2.61 Å, 2 Pd at 2.91 and 3.04 Å and 4 Rh at 3.02 Å", "Pd": "4 Al at 2.63 Å, 4 Zn at 2.64 Å, 2 Rh at 2.91 and 3.04 Å and 4 Pd at 3.02 Å", "Zn": "4 Rh at 2.61 Å, 4 Pd at 2.64 Å, 2 Al at 2.88 and 3.07 Å and 4 Zn at 3.02 Å", "Al": "4 Rh at 2.54 Å, 4 Pd at 2.63 Å, 2 Zn at 2.88 and 3.07 Å and 4 Al at 3.02 Å"}, "lowest_mixture_of_other_formulas": [{"formula": "RhAl", "space_group": "Pm-3m", "share_of_atoms": 0.5, "formation_energy_eV_per_atom": -1.167, "structure_is_from": "the Materials Project"}, {"formula": "PdZn", "space_group": "P4/mmm", "share_of_atoms": 0.5, "formation_energy_eV_per_atom": -0.596, "structure_is_from": "the Materials Project"}], "energy_above_that_mixture_meV_per_atom": 54}, "structure": {"cell": {"a": 3.022, "c": 5.955}, "sites": [["Rh", "1a", 0, 0, 0], ["Pd", "1a", 0, 0, 0.4887], ["Zn", "1b", 0.5, 0.5, 0.7481], ["Al", "1b", 0.5, 0.5, 0.2322]], "relaxed_in": "r²SCAN", "before_relaxation": {"source": "a calculated one from the Alexandria database", "space_group": "P4mm", "cell": {"a": 2.998, "c": 6.247}, "sites": [["Rh", "1a", 0, 0, 0], ["Pd", "1a", 0, 0, 0.4821], ["Zn", "1b", 0.5, 0.5, 0.746], ["Al", "1b", 0.5, 0.5, 0.2282]]}}, "notes_on_the_results": {"notes": ["The formation energy is relative to fcc Rh, fcc Pd (ferromagnetic in r²SCAN, unlike the real metal; the moments lower that metal by about 10 meV per Pd atom), hcp Zn and fcc Al.", "No lower state came from starting with parallel spins."]}, "run_times": {"relaxation_and_ground_state": ["The learned potential PET-MAD, first guess at the structure, which DFT may not use (4 atoms): 9 s on 4 vCPUs (AMD EPYC).", "r²SCAN single point, 4 runs (4 atoms): from 5 s (576 k-points, light settings) to 9 s (576 k-points, spin-polarised, light settings) on 4 vCPUs (AMD EPYC), summing to 28 s.", "r²SCAN relaxation (4 atoms, 648 k-points, 6 steps): 12 s on 4 vCPUs (AMD EPYC).", "r²SCAN relaxation (4 atoms, 3,872 k-points, 6 steps): 19 s on 16 vCPUs (AMD EPYC).", "r²SCAN single point with band energies (4 atoms, 810 k-points, bands at 342 k-points): 12 s on 4 vCPUs (AMD EPYC).", "Together these used 9.1 vCPU-minutes."]}}